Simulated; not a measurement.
{"series": "The ions of FeIₙ(CO)3, in the gas", "what_changes": "the number of I ligands, n", "about": "These values are gathered from the members' own records, and the series may have further members that aren't given here. A pair of members is compared in the methods that have both. The methods disagree on it if two put it in opposite orders, each by more than any stated margin, and it's otherwise too close to tell if one is within that margin. Signs are counted likewise. A percentage is null where the mean size is within the margin. Agreement between methods doesn't show that they're right.", "quantities": [{"quantity": "the vertical ionisation energy, in eV", "methods_and_checks": ["Single points in PySCF, in a triple-zeta basis with diffuse functions (quadruple zeta for CCSD(T)), on ωB97X-D3(BJ) structures, with a shared spin–orbit shift and, unless the value is vertical, zero-point energy. A member may never have been made. The check that follows covers only the members that are marked as within it. On 24 measured vertical ionisation energies of transition metals' compounds (d⁰ and d¹⁰ halides and oxides, metallocenes and two carbonyls), ωB97M-V is off by a mean of 0.22 eV (2.3%), which passes the limit of 5% that was set beforehand, as do its trends."], "members": [{"member": "Fe(CO)3", "note": "CCSD(T) is unsure, since its triples move it by 0.67 eV for this value. In the reference determinant of CCSD(T), Fe(CO)3 is a mixture of spins (⟨S²⟩ is 2.20, against 2.00 for a pure triplet), which makes CCSD(T) and B2GP-PLYP-D3(BJ) less sure.", "ωB97M-V": 7.28, "PBE0-D3(BJ)": 7.5, "r²SCAN-D4": 8.07, "B2GP-PLYP-D3(BJ)": 7.74, "CCSD(T)": 7.5}, {"member": "FeI(CO)3", "note": "The methods disagree on the spin of FeI(CO)3: the quartet is lower in ωB97M-V, by up to 0.02 eV. The relaxed FeI(CO)3 is taken as the doublet in every method.", "ωB97M-V": 8.31, "PBE0-D3(BJ)": 8.32, "r²SCAN-D4": 8.51, "B2GP-PLYP-D3(BJ)": 8.91, "CCSD(T)": 8.43}, {"member": "FeI2(CO)3", "note": "The methods disagree on the spin of FeI2(CO)3: the singlet is lower in r²SCAN-D4 and B2GP-PLYP-D3(BJ), by up to 0.29 eV. The relaxed FeI2(CO)3 is taken as the triplet in every method. In the reference determinant of B2GP-PLYP-D3(BJ), FeI2(CO)3⁺ at the neutral's structure is a mixture of spins (⟨S²⟩ is 4.09, against 3.75 for a pure quartet), which makes B2GP-PLYP-D3(BJ) less sure. Its own record has more doubts.", "ωB97M-V": 8.57, "PBE0-D3(BJ)": 8.21, "r²SCAN-D4": 8.01, "B2GP-PLYP-D3(BJ)": 8.44}], "agreement": {"margin": 0.05, "all methods": {"on_each_member's_sign": {"agree": 3, "disagree": 0}, "on_each_pair's_order": {"agree": 1, "disagree": 2}}, "PBE0-D3(BJ) against ωB97M-V": {"on_each_member's_sign": {"agree": 3, "disagree": 0}, "on_each_pair's_order": {"agree": 2, "disagree": 1}, "mean_difference": -0.0433, "mean_absolute_difference_as_percent_of_the_mean_size": 2.4, "mean_absolute_difference_in_changes_between_members_as_percent_of_their_mean_size": 45.0}, "r²SCAN-D4 against ωB97M-V": {"on_each_member's_sign": {"agree": 3, "disagree": 0}, "on_each_pair's_order": {"agree": 1, "disagree": 2}, "mean_difference": 0.143, "mean_absolute_difference_as_percent_of_the_mean_size": 6.4, "mean_absolute_difference_in_changes_between_members_as_percent_of_their_mean_size": 104.7}, "B2GP-PLYP-D3(BJ) against ωB97M-V": {"on_each_member's_sign": {"agree": 3, "disagree": 0}, "on_each_pair's_order": {"agree": 2, "disagree": 1}, "mean_difference": 0.31, "mean_absolute_difference_as_percent_of_the_mean_size": 4.9, "mean_absolute_difference_in_changes_between_members_as_percent_of_their_mean_size": 56.6}, "CCSD(T) against ωB97M-V": {"on_each_member's_sign": {"agree": 2, "disagree": 0}, "on_each_pair's_order": {"agree": 1, "disagree": 0}, "mean_difference": 0.17, "mean_absolute_difference_as_percent_of_the_mean_size": 2.2, "mean_absolute_difference_in_changes_between_members_as_percent_of_their_mean_size": 9.7}}}, {"quantity": "the adiabatic ionisation energy, in eV", "methods_and_checks": ["Single points in PySCF, in a triple-zeta basis with diffuse functions (quadruple zeta for CCSD(T)), on ωB97X-D3(BJ) structures, with a shared spin–orbit shift and, unless the value is vertical, zero-point energy. A member may never have been made. Each ion has the lowest form that any start reached. Other isomers weren't searched for, and may lie lower. The check that follows covers only the members that are marked as within it. On 23 measured adiabatic ionisation energies of transition metals' compounds (small oxides, carbonyls, Cp compounds and three monofluorides), ωB97M-V is off by a mean of 0.22 eV (2.9%), which passes the limit of 5% that was set beforehand, as do its trends."], "members": [{"member": "Fe(CO)3", "note": "It's within the check. ωB97M-V is 0.54 eV from CCSD(T) for this value, so the main value is unsure. CCSD(T) is unsure, since its triples move it by 0.91 eV for this value. Its own record has more doubts.", "ωB97M-V": 6.62, "PBE0-D3(BJ)": 7.05, "r²SCAN-D4": 7.84, "B2GP-PLYP-D3(BJ)": 7.31, "CCSD(T)": 7.16}, {"member": "FeI(CO)3", "note": "The methods disagree on the spin of FeI(CO)3: the quartet is lower in ωB97M-V, by up to 0.02 eV. The relaxed FeI(CO)3 is taken as the doublet in every method. The methods disagree on the spin of FeI(CO)3⁺: the triplet is lower in r²SCAN-D4, by up to 0.08 eV. The relaxed FeI(CO)3⁺ is taken as the quintet in every method. Its own record has more doubts.", "ωB97M-V": 7.53, "PBE0-D3(BJ)": 7.83, "r²SCAN-D4": 8.54, "B2GP-PLYP-D3(BJ)": 8.51, "CCSD(T)": 7.91}, {"member": "FeI2(CO)3", "note": "FeI2(CO)3⁺ has 1 new I–I contact at a bonding distance (3.04 Å). So this value isn't comparable with an intact ion's. The methods disagree on the spin of FeI2(CO)3: the singlet is lower in r²SCAN-D4 and B2GP-PLYP-D3(BJ), by up to 0.29 eV. The relaxed FeI2(CO)3 is taken as the triplet in every method. The methods disagree on the spin of FeI2(CO)3⁺: the quartet is lower in ωB97M-V, by up to 0.06 eV. The relaxed FeI2(CO)3⁺ is taken as the doublet in every method. Its own record has more doubts.", "ωB97M-V": 8.64, "PBE0-D3(BJ)": 8.62, "r²SCAN-D4": 8.69, "B2GP-PLYP-D3(BJ)": 8.65}], "agreement": {"margin": 0.05, "all methods": {"on_each_member's_sign": {"agree": 3, "disagree": 0}, "on_each_pair's_order": {"agree": 3, "disagree": 0}}, "PBE0-D3(BJ) against ωB97M-V": {"on_each_member's_sign": {"agree": 3, "disagree": 0}, "on_each_pair's_order": {"agree": 3, "disagree": 0}, "mean_difference": 0.237, "mean_absolute_difference_as_percent_of_the_mean_size": 3.3, "mean_absolute_difference_in_changes_between_members_as_percent_of_their_mean_size": 22.3}, "r²SCAN-D4 against ωB97M-V": {"on_each_member's_sign": {"agree": 3, "disagree": 0}, "on_each_pair's_order": {"agree": 3, "disagree": 0}, "mean_difference": 0.76, "mean_absolute_difference_as_percent_of_the_mean_size": 10.0, "mean_absolute_difference_in_changes_between_members_as_percent_of_their_mean_size": 57.9}, "B2GP-PLYP-D3(BJ) against ωB97M-V": {"on_each_member's_sign": {"agree": 3, "disagree": 0}, "on_each_pair's_order": {"agree": 3, "disagree": 0}, "mean_difference": 0.56, "mean_absolute_difference_as_percent_of_the_mean_size": 7.4, "mean_absolute_difference_in_changes_between_members_as_percent_of_their_mean_size": 48.0}, "CCSD(T) against ωB97M-V": {"on_each_member's_sign": {"agree": 2, "disagree": 0}, "on_each_pair's_order": {"agree": 1, "disagree": 0}, "mean_difference": 0.46, "mean_absolute_difference_as_percent_of_the_mean_size": 6.5, "mean_absolute_difference_in_changes_between_members_as_percent_of_their_mean_size": 17.6}}}, {"quantity": "the adiabatic electron affinity, in eV", "methods_and_checks": ["Single points in PySCF, in a triple-zeta basis with diffuse functions (quadruple zeta for CCSD(T)), on ωB97X-D3(BJ) structures, with a shared spin–orbit shift and, unless the value is vertical, zero-point energy. A member may never have been made. Each ion has the lowest form that any start reached. Other isomers weren't searched for, and may lie lower. The check that follows covers only the members that are marked as within it. On 36 measured adiabatic electron affinities of transition metals' compounds (mostly oxides and carbonyls, with only two halides), ωB97M-V is off by a mean of 0.20 eV (9.8%), which passes the limit of 12% that was set beforehand, as do its trends."], "members": [{"member": "Fe(CO)3", "note": "The methods disagree on the spin of Fe(CO)3⁻: the quartet is lower in B2GP-PLYP-D3(BJ), by up to 0.21 eV. The relaxed Fe(CO)3⁻ is taken as the doublet in every method. ωB97M-V is 0.39 eV from CCSD(T) for this value, so the main value is unsure. Its own record has more doubts.", "ωB97M-V": 1.36, "PBE0-D3(BJ)": 1.58, "r²SCAN-D4": 1.91, "B2GP-PLYP-D3(BJ)": 1.48, "CCSD(T)": 1.75}, {"member": "FeI(CO)3", "note": "The methods disagree on the spin of FeI(CO)3: the quartet is lower in ωB97M-V, by up to 0.02 eV. The relaxed FeI(CO)3 is taken as the doublet in every method. The methods disagree on the spin of FeI(CO)3⁻: the singlet is lower in B2GP-PLYP-D3(BJ), by up to 0.92 eV. The relaxed FeI(CO)3⁻ is taken as the triplet in every method. Its own record has more doubts.", "ωB97M-V": 2.59, "PBE0-D3(BJ)": 2.75, "r²SCAN-D4": 3.0, "B2GP-PLYP-D3(BJ)": 2.1, "CCSD(T)": 2.81}, {"member": "FeI2(CO)3", "note": "The methods disagree on the spin of FeI2(CO)3: the singlet is lower in r²SCAN-D4 and B2GP-PLYP-D3(BJ), by up to 0.29 eV. The relaxed FeI2(CO)3 is taken as the triplet in every method. In r²SCAN-D4 the adiabatic affinity is above the vertical detachment energy, by up to 0.20 eV in electronic energy, which a method's own lowest structures and states couldn't give. These are single points on ωB97X-D3(BJ)'s, so at least one of the two values is poor there. Its own record has more doubts.", "ωB97M-V": 3.16, "PBE0-D3(BJ)": 3.32, "r²SCAN-D4": 3.73, "B2GP-PLYP-D3(BJ)": 4.15}], "agreement": {"margin": 0.05, "all methods": {"on_each_member's_sign": {"agree": 3, "disagree": 0}, "on_each_pair's_order": {"agree": 3, "disagree": 0}}, "PBE0-D3(BJ) against ωB97M-V": {"on_each_member's_sign": {"agree": 3, "disagree": 0}, "on_each_pair's_order": {"agree": 3, "disagree": 0}, "mean_difference": 0.18, "mean_absolute_difference_as_percent_of_the_mean_size": 7.6, "mean_absolute_difference_in_changes_between_members_as_percent_of_their_mean_size": 3.3}, "r²SCAN-D4 against ωB97M-V": {"on_each_member's_sign": {"agree": 3, "disagree": 0}, "on_each_pair's_order": {"agree": 3, "disagree": 0}, "mean_difference": 0.51, "mean_absolute_difference_as_percent_of_the_mean_size": 21.5, "mean_absolute_difference_in_changes_between_members_as_percent_of_their_mean_size": 8.9}, "B2GP-PLYP-D3(BJ) against ωB97M-V": {"on_each_member's_sign": {"agree": 3, "disagree": 0}, "on_each_pair's_order": {"agree": 3, "disagree": 0}, "mean_difference": 0.207, "mean_absolute_difference_as_percent_of_the_mean_size": 22.5, "mean_absolute_difference_in_changes_between_members_as_percent_of_their_mean_size": 82.2}, "CCSD(T) against ωB97M-V": {"on_each_member's_sign": {"agree": 2, "disagree": 0}, "on_each_pair's_order": {"agree": 1, "disagree": 0}, "mean_difference": 0.305, "mean_absolute_difference_as_percent_of_the_mean_size": 15.4, "mean_absolute_difference_in_changes_between_members_as_percent_of_their_mean_size": 13.8}}}, {"quantity": "the peak of the total cross section for ionisation by electrons, in Å²", "methods_and_checks": ["The binary-encounter-Bethe (BEB) model, on PySCF's Hartree–Fock orbitals with its threshold moved to DFT's ionisation energy, or on G₀W₀'s levels from ωB97X-D3(BJ). Both have core potentials beyond Ne. On 1 measured peak cross section of a transition metal's compound, BEB on Hartree–Fock's levels is off by 0.30 Å² (2.0%), but that is too few to judge."], "members": [{"member": "Fe(CO)3", "note": "In the reference determinant of CCSD(T), Fe(CO)3 is a mixture of spins (⟨S²⟩ is 2.20, against 2.00 for a pure triplet), which makes CCSD(T) and B2GP-PLYP-D3(BJ) less sure.", "BEB on Hartree–Fock's levels": 11.1, "BEB on G₀W₀'s levels": 13.7}, {"member": "FeI(CO)3", "note": "The methods disagree on the spin of FeI(CO)3: the quartet is lower in ωB97M-V, by up to 0.02 eV. The relaxed FeI(CO)3 is taken as the doublet in every method.", "BEB on Hartree–Fock's levels": 15.7, "BEB on G₀W₀'s levels": 17.7}, {"member": "FeI2(CO)3", "note": "The methods disagree on the spin of FeI2(CO)3: the singlet is lower in r²SCAN-D4 and B2GP-PLYP-D3(BJ), by up to 0.29 eV. The relaxed FeI2(CO)3 is taken as the triplet in every method. The quintet of FeI2(CO)3 lies too close to its triplet to be sure of its spin.", "BEB on Hartree–Fock's levels": 19.8, "BEB on G₀W₀'s levels": 22.6}], "agreement": {"BEB on G₀W₀'s levels against BEB on Hartree–Fock's levels": {"on_each_member's_sign": {"agree": 3, "disagree": 0}, "on_each_pair's_order": {"agree": 3, "disagree": 0}, "mean_difference": 2.47, "mean_absolute_difference_as_percent_of_the_mean_size": 15.9, "mean_absolute_difference_in_changes_between_members_as_percent_of_their_mean_size": 9.2}}}, {"quantity": "the mean static electronic polarisability, in Å³", "methods_and_checks": ["ωB97M-V without its VV10 term, in PySCF, with all electrons in x2c-TZVPPall and diffuse functions. The polarisability is the electronic part alone, from the dipole in small static fields. The check that follows covers only the members that are marked as within it. On 16 measured polarisabilities (of hydrides, halides, three metallocenes and OsO4), ωB97M-V is off by a mean of 0.31 Å³ (3.6%), which passes the limit of 6% that was set beforehand, as do its trends."], "members": [{"member": "Fe(CO)3", "note": "In the reference determinant of CCSD(T), Fe(CO)3 is a mixture of spins (⟨S²⟩ is 2.20, against 2.00 for a pure triplet), which makes CCSD(T) and B2GP-PLYP-D3(BJ) less sure.", "ωB97M-V": 12.6}, {"member": "FeI(CO)3", "note": "The methods disagree on the spin of FeI(CO)3: the quartet is lower in ωB97M-V, by up to 0.02 eV. The relaxed FeI(CO)3 is taken as the doublet in every method.", "ωB97M-V": 16.7}, {"member": "FeI2(CO)3", "note": "The methods disagree on the spin of FeI2(CO)3: the singlet is lower in r²SCAN-D4 and B2GP-PLYP-D3(BJ), by up to 0.29 eV. The relaxed FeI2(CO)3 is taken as the triplet in every method. The quintet of FeI2(CO)3 lies too close to its triplet to be sure of its spin.", "ωB97M-V": 21.9}]}]}